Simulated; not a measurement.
{"formula": "La4O4SeS2", "space_group": "Amm2", "property": "band gap", "method": {"name": "HSE06, without phonons or spin–orbit coupling, but for the values that name the coupling", "program": "dft", "known_error": "In our tests on 150 semiconductors to which it gave 1 to 4 eV, HSE06 missed the measured gap by 0.3 eV on average, and was up to about 1 eV too narrow in ionic ones."}, "notes": ["Coordinates of k are in the reciprocal axes of the conventional cell."], "values": {"band_gap_eV": 3.17, "gap_type": "direct", "valence_top_at": "zone-boundary point k = (0.5, 0, 0)", "conduction_bottom_at": "zone-boundary point k = (0.5, 0, 0)", "least_direct_gap_eV": 3.17, "band_gap_with_spin_orbit_eV": 3.14}, "structure": {"cell": {"a": 8.531, "b": 4.068, "c": 13.026}, "sites": [["La", "2a", 0, 0, 0], ["La", "2b", 0.5, 0, 0.011], ["La", "4c", 0.2392, 0, 0.6866], ["O", "2a", 0, 0, 0.5892], ["O", "2b", 0.5, 0, 0.6118], ["O", "4c", 0.246, 0, 0.0866], ["Se", "2a", 0, 0, 0.3113], ["S", "4c", 0.3735, 0, 0.3504]], "relaxed_in": "r²SCAN", "starting_structure": "a calculated one, made by putting other elements into a structure from the Materials Project or the Crystallography Open Database and relaxing it with the learned potential PET-OMat"}, "ground_state": {"method": "r²SCAN", "program": "dft", "energy_above_hull_meV_per_atom": 2, "band_gap_eV": 2.54, "magnetic_order": "none"}, "notes_on_the_results": {"notes": ["The gap with spin–orbit coupling is HSE06's, less the 0.03 eV that the coupling takes from the gap in r²SCAN on this structure."]}, "run_times": {"this_property": ["HSE06 single point with band energies (11 atoms, 48 k-points, bands at 1 k-point): 39 s on 16 vCPUs (Intel Xeon).", "r²SCAN+SOC single point with band energies (11 atoms, 48 k-points, with a search for the band edges over many further k-points): 56 s on 16 vCPUs (AMD EPYC).", "Together these used 25 vCPU-minutes.", "Of these, the runs added for a study of the band edges with spin–orbit coupling (methods run: r²SCAN+SOC) used 15 vCPU-minutes.", "A calculation may also rest on runs that weren't added for it."]}}